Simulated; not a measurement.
{"formula": "Cs2KMnF6", "space_group": "I4/mmm", "property": "magnetocrystalline anisotropy and orbital moments", "method": {"name": "r²SCAN with spin–orbit coupling, in the projected form, by second variation", "program": "dft", "known_error": "Our tests hardly cover such a crystal, and so don't give its error. r²SCAN has no unique form for spins that can tilt. On 60 random magnets with small cells, in the DFT code but with older PAW data and coarser k-meshes, the spin–orbit part in its multicollinear form, which we trust less, differed from the projected form's by a median of 21%, and had the other sign for 6. In the projected form, second variation came within 10% of self-consistent runs for 56 of the 58 of those that had both."}, "notes": ["These values belong to the calculated collinear order, which may well not be the real one, and another order would have others.", "The anisotropy field is 2K/M, the magnetic hardness is √(K/μ₀M²), and the bound on the energy product is for a coercivity as large as that field.", "None of the insulators with first-row d³ or high-spin d⁵ ions that we set against measurement had a measured anisotropy over 0.3 meV per magnetic atom. Where the calculated one was larger, PBE and r²SCAN have differed by as much as a factor of two or three.", "An element's sites are numbered as they come in the structure.", "The remaining notes are on the crystal's structure and ground state.", "In our tests on five chlorides and bromides, the gap in r²SCAN with a U was up to 1.5 eV too narrow. We have tested no fluoride, whose gap may be several eV too narrow.", "r²SCAN+U can choose the wrong magnetic order, or give one to a crystal that really has none.", "With a U, an order of the d orbitals can distort a crystal far more than it really does."], "caution": "Some of these results are doubtful; see the notes after them.", "structure": {"cell": {"a": 6.293, "c": 9.332}, "sites": [["Cs", "4d", 0, 0.5, 0.25], ["K", "2a", 0, 0, 0], ["Mn", "2b", 0, 0, 0.5], ["F", "4e", 0, 0, 0.2743], ["F", "8h", 0.2893, 0.2893, 0]], "relaxed_in": "r²SCAN+U (U = 1.7 eV on Mn)", "starting_structure": "a calculated one from the Materials Project"}, "values": {"anisotropy_constant_MJ_per_m3": 0.63, "anisotropy_energy_meV_per_magnetic_atom": 0.73, "easy_axis": "c", "direction_is_clear_of_the_known_error": null, "anisotropy_field_T": 6.3, "magnetic_hardness_parameter": 3.52, "bound_on_the_energy_product_kJ_per_m3": 13, "spin_magnetisation_T": 0.25, "orbital_moments_μB": {"spins along c": {"Mn": -0.026}, "spins along a": {"Mn": -0.004}}}, "ground_state": {"method": "r²SCAN+U", "program": "dft", "energy_above_hull_meV_per_atom": 0, "magnetic_order": "ferromagnetic", "kind_of_order_is_decided_in_this_method": false}, "notes_on_the_results": {"notes": ["These values may be far off, even in sign, since it is an insulator whose Mn has 4 of one spin's d orbitals, and none of the other's, over 80% full.", "Spin–orbit coupling is added to the collinear state by second variation. In r²SCAN the spin moments within atomic spheres are Mn 3.27, F1 0.07 μB. This calculation leaves out the U, so its moments and gap differ from the ground state's. Without spin–orbit coupling, and on a rough k-mesh, the gap is about 1.3 eV.", "The easy axis comes out as c. Spins at right angles to it, along a, cost 0.73 meV per magnetic atom more, so K = 0.63 MJ/m³.", "In meV per magnetic atom, the energy along a less that along c is made of +0.72 from spin–orbit coupling in second variation and +0.00 from the dipolar fields between the atoms (without a sample's shape). Half the change in each element's spin–orbit energy is Cs +0.00, K +0.00, Mn +0.79, F −0.06. That splits what two elements cause together equally between them, and would add up to the first part if second order were exact.", "Orbital moments are means over a site's atoms, projected on orthogonalised (Löwdin) atomic orbitals, in second variation, and positive where parallel to the atom's spin.", "The dipolar part is summed over the spin density of the run without spin–orbit coupling. It leaves out each atom's field on itself, taking an atom to be all the points that lie nearest to it. With touching spheres as the atoms, it would be +0.02 meV per magnetic atom, in place of +0.00.", "In its projected form, r²SCAN sees the spin density only along the direction that is being tested, so a tilt of the spins away from that direction has no exchange field.", "The finest k-mesh has 600 points, with a smearing of 0.05 eV. The directions are compared by their free energies at that smearing. The PAW data and the cutoff, of 627 eV, are the defaults of the DFT code.", "The anisotropy is for 0 K, and includes the dipolar energy. We haven't tested the orbital moments against measurements. The anisotropy belongs to the distorted crystal, and can be quite different in space group Fm-3m, with which the relaxation began.", "The remaining notes are on the crystal's structure and ground state.", "The crystal's relaxation began in space group Fm-3m with 10 atoms in the primitive cell, and didn't keep that symmetry.", "The magnetic order is undecided, since the lowest states are too close to rank with confidence."]}, "run_times": {"this_property": ["r²SCAN single point (10 atoms, 75 k-points, spin-polarised): 21 s on 4 vCPUs (Intel Xeon).", "NumPy and SciPy, dipolar sum over the spin density: 13 s on 4 vCPUs (Intel Xeon).", "r²SCAN single point with force-theorem magnetic anisotropy, continued from the converged state (10 atoms, 75 k-points, 600-point k-mesh for the non-self-consistent bands, spin-polarised): 2.4 min on 4 vCPUs (Intel Xeon).", "Together these used 12 vCPU-minutes."]}}